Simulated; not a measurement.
{"formula": "YSc2MgPt2", "space_group": "P-3m1", "property": "plasma frequency and Fermi velocity", "method": {"name": "r²SCAN", "program": "The DFT code and BoltzTraP2 26.3.1", "known_error": "In our tests on 28 metals, its plasma frequencies missed the measured ones by 13% in the median and were mostly too high, most of all in the magnets Fe and FeSn, at 1.7 and 2.6 times the measured."}, "notes": ["BoltzTraP2 interpolated the bands from 210 irreducible k-points. The sums over the Fermi surface are at 300 K, without spin–orbit coupling. The plasma frequency is Drude's, unscreened. All electrons are taken to have one mean free path λ, which isn't calculated. Correlations that make electrons heavier are left out."], "structure": {"cell": {"a": 4.71, "c": 6.382}, "sites": [["Y", "1a", 0, 0, 0], ["Sc", "2d", "1/3", "2/3", 0.3201], ["Mg", "1b", 0, 0, 0.5], ["Pt", "2d", "1/3", "2/3", 0.7477]], "relaxed_in": "r²SCAN", "starting_structure": "a calculated one from the Alexandria database"}, "values": {"plasma_frequency_eV": 3.29, "rms_fermi_velocity_1e5_m_per_s": 3.6, "resistivity_times_mean_free_path_1e-16_ohm_m2": 17.4, "lowest_plasma_frequency_eV": 3.04, "highest_plasma_frequency_eV": 3.41, "resistivity_times_mean_free_path_along_best_axis_1e-16_ohm_m2": 16.6, "resistivity_times_mean_free_path_along_worst_axis_1e-16_ohm_m2": 19.2}, "ground_state": {"method": "r²SCAN", "program": "dft", "energy_above_hull_meV_per_atom": 60, "magnetic_order": "none"}, "notes_on_the_results": {"notes": ["The plasma frequency is 3.41 eV in the ab plane and 3.04 along c, with a root mean square of 3.29. On their own k-mesh, these sums have 0.65 states per eV and atom at the Fermi level.", "The resistivity times λ is 16.6 × 10⁻¹⁶ Ω m² in the ab plane and 19.2 along c, with a harmonic mean of 17.4."]}, "run_times": {"this_property": ["r²SCAN single point with band energies, 2 runs (6 atoms, 450 k-points): 12 s (bands at 94 k-points) and 15 s (bands at 210 k-points) on 4 vCPUs (AMD EPYC).", "r²SCAN single point with band energies (6 atoms, 450 k-points, bands at 320 k-points): 10 s on 16 vCPUs (AMD EPYC).", "BoltzTraP2, band interpolation and Boltzmann transport, 2 runs (6 atoms, 4 bands): 5 s (94 irreducible k-points) and 7 s (210 irreducible k-points) on 4 vCPUs (Intel Xeon).", "Together these used 5.3 vCPU-minutes."]}}